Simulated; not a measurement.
{"formula": "Ni3Zn2Sb", "space_group": "P-3m1", "property": "Bader charges", "method": {"name": "r²SCAN, with Bader's analysis of the density", "program": "our DFT code", "known_error": "In our tests on over 100 crystals, our DFT code's and VASP's mean charges of an element differed by 0.01 e in the median, and by about 0.3 e at most, in perchlorates, where our DFT code's match a calculation with all the electrons."}, "notes": ["A Bader charge is not an oxidation state: in a salt it's usually smaller, and in an alloy it also counts how the atoms share the space.", "Our own script averages the atoms' charges, and gives any maximum of the density on a bond between two like atoms of a non-metal or metalloid to those atoms.", "Electrons between the atoms, as in an electride, count as an atom's unless the density has a maximum there.", "The values leave out spin–orbit coupling."], "structure": {"cell": {"a": 4.169, "c": 5.159}, "sites": [["Ni", "1a", 0, 0, 0], ["Ni", "2d", "1/3", "2/3", 0.3376], ["Zn", "2d", "1/3", "2/3", 0.8612], ["Sb", "1b", 0, 0, 0.5]], "relaxed_in": "r²SCAN", "starting_structure": "a calculated one from the Alexandria database"}, "values": {"mean_charges_e": {"Ni": -0.23, "Zn": 0.3, "Sb": 0.09}, "mean_basin_volumes_Å3": {"Ni": 12.2, "Zn": 11.6, "Sb": 17.8}}, "ground_state": {"method": "r²SCAN", "program": "our DFT code", "energy_above_hull_meV_per_atom": 99, "magnetic_order": "none"}, "run_times": {"this_property": ["Our DFT code, r²SCAN single point with Bader charges (6 atoms, 1,152 k-points): 37 s on 4 vCPUs (Intel Xeon)."]}}